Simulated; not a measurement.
{"formula": "Mg2CrB6", "space_group": "Pbam", "property": "relaxed structure and formation energy", "method": {"name": "r²SCAN", "program": "dft", "known_error": "On magnetic metals in our tests, it missed measured formation enthalpies by 0.08 eV per atom and volumes by 2% on average. Its competing phases and elements may have used any of our builds. Put on one zero, their energies agreed within 0.13 meV per atom in nine of ten, but about one magnetic run in fifty ended in another state."}, "notes": ["A learned potential took the relaxation's first steps, and DFT finished it. No distortion of lower symmetry was looked for, except any that an order of spins or orbitals brings, so the crystal may be unstable against one.", "In our tests the cohesive energies of 22 transition metals missed by 0.4 eV per atom on average, and a compound carries its elements' errors in proportion.", "The states at the Fermi level are averaged over about 0.1 eV.", "A label such as Mg1 counts that element's sites, in the structure's order.", "Our list of phases has no other structure of this formula, so none was compared.", "r²SCAN puts the magnetic metals Cr, Fe and Co too low in energy beside many of their compounds, so one that has been made can seem unstable, most of all where that element is among its competing phases. In our tests, the formation energies of CoSb, Co₂P, Zr₂Co, HfCo₂, FeGe, FeSi and Cr₃Si lay about 0.1 to 0.2 eV per atom above measured ones, but those of Pt's alloys with Cr or Fe (CrPt₃, FePt, FePt₃ and Fe₃Pt) lay about as far below.", "r²SCAN can give a metal moments that are too large, or that the real one lacks, and can choose the wrong order."], "values": {"formation_energy_eV_per_atom": -0.255, "energy_above_hull_meV_per_atom": 0, "cohesive_energy_eV_per_atom": 5.15, "band_gap_eV": 0.0, "states_at_fermi_level_per_eV_per_atom": 0.08, "unenhanced_sommerfeld_coefficient_mJ_per_K2_per_mol_of_atoms": 0.2, "density_g_per_cm3": 3.32, "volume_Å3_per_atom": 9.2, "magnetic_order": "antiferromagnetic", "kind_of_order_is_decided_in_this_method": true, "net_moment_μB_per_formula_unit": 0.0, "dimensions_of_bonding": 3, "is_polar": false, "nearest_neighbours_Å": {"B–B": 1.72, "Cr–B": 2.24, "Mg–B": 2.42}, "neighbours": {"Mg1": "12 B at 2.42 to 2.48 Å and 2 Cr at 2.75 Å", "Mg2": "14 B at 2.58 to 2.73 Å and 3 Cr (1 at 2.97, 1 at 3.01 and 1 at 3.04 Å)", "Cr": "10 B (2 at 2.24, 6 at 2.26 and 2 at 2.28 Å) and 5 Mg at 2.75 to 3.04 Å", "B1, B2, B4 and B5": "3 B at 1.72 to 1.80 Å, 2 Cr at 2.24 to 2.28 Å and 4 Mg at 2.43 to 2.66 Å", "B3": "3 B (1 at 1.75 and 2 at 1.77 Å) and 6 Mg (4 at 2.42 and 2 at 2.73 Å)", "B6": "3 B (1 at 1.77, 1 at 1.79 and 1 at 1.80 Å), 2 Cr at 2.26 Å and 4 Mg (2 at 2.44 and 2 at 2.59 Å)"}, "shortest_distances_of_other_pairs_Å": {"Mg–Mg": 3.0, "Cr–Cr": 3.37}, "lowest_mixture_of_other_formulas": [{"formula": "MgCrB4", "space_group": "Pbam", "share_of_atoms": 0.667, "formation_energy_eV_per_atom": -0.288, "structure_is_from": "OQMD"}, {"formula": "MgB2", "space_group": "P6/mmm", "share_of_atoms": 0.333, "formation_energy_eV_per_atom": -0.182, "structure_is_from": "the Materials Project"}], "energy_above_that_mixture_meV_per_atom": -2}, "structure": {"cell": {"a": 8.873, "b": 11.083, "c": 3.368}, "sites": [["Mg", "4g", 0.0552, 0.1277, 0], ["Mg", "4g", 0.1757, 0.4137, 0], ["Cr", "4g", 0.1425, 0.6807, 0], ["B", "4h", 0.0193, 0.2889, 0.5], ["B", "4h", 0.0544, 0.5651, 0.5], ["B", "4h", 0.0945, 0.9741, 0.5], ["B", "4h", 0.1297, 0.8186, 0.5], ["B", "4h", 0.204, 0.2385, 0.5], ["B", "4h", 0.2447, 0.0794, 0.5]], "relaxed_in": "r²SCAN", "before_relaxation": {"source": "a calculated one from the Open Quantum Materials Database", "space_group": "Pbam", "cell": {"a": 8.882, "b": 11.04, "c": 3.343}, "sites": [["Mg", "4g", 0.0555, 0.1302, 0], ["Mg", "4g", 0.1721, 0.4132, 0], ["Cr", "4g", 0.1438, 0.6805, 0], ["B", "4h", 0.0187, 0.289, 0.5], ["B", "4h", 0.0549, 0.5645, 0.5], ["B", "4h", 0.0952, 0.9739, 0.5], ["B", "4h", 0.1311, 0.8189, 0.5], ["B", "4h", 0.2029, 0.2386, 0.5], ["B", "4h", 0.2443, 0.079, 0.5]]}}, "notes_on_the_results": {"notes": ["The hull is built from a list of measured and predicted phases of these elements, in the same method. Most of those were relaxed by a learned potential and then loosely by DFT, which in a few left the potential's cell as it was. Where a further search of such a phase's structure and magnetic order ended lower and lowers the hull, that result counts.", "The formation energy is relative to hcp Mg, antiferromagnetic bcc Cr and α-rhombohedral B."]}, "run_times": {"relaxation_and_ground_state": ["The learned potential PET-OMat, first guess at the structure, which DFT may not use (36 atoms): 9 s on 4 vCPUs (AMD EPYC).", "r²SCAN single point (36 atoms, 32 k-points, spin-polarised): 33 s on 4 vCPUs (Intel Xeon).", "r²SCAN single point, 23 runs: from 5 s (36 atoms, 144 k-points, light settings) to 81 s (72 atoms, 144 k-points, spin-polarised) on 16 vCPUs, summing to 11 min.", "r²SCAN relaxation, 2 runs (spin-polarised): 26 s (72 atoms, 72 k-points, 5 steps) and 77 s (36 atoms, 144 k-points, 6 steps) on 16 vCPUs.", "r²SCAN single point with band energies (72 atoms, 144 k-points, bands at 89 k-points, spin-polarised): 2.7 min on 16 vCPUs (Intel Xeon).", "Together these used 4.2 vCPU-hours."]}}